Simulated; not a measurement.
{"formula": "CdSiP2", "space_group": "I-42d", "property": "point defect", "of": {"defect": "Si on P's site"}, "method": {"name": "r²SCAN supercell at one k-point, searched from several starting structures in PBEsol, corrected for its size, and set against HSE06's band edges, with the energies of the states that are stable or nearly so from a larger supercell of 96 atoms", "program": "VASP 6.6.1, with our DFT code for the band edges and the permittivity, and pydefect 0.10.1 for the correction", "known_error": "This sort of defect wasn't checked systematically, but donors' levels deeper than 0.1 eV were 0.4 eV from measured ones on average, and anion vacancies' 0.6 eV; formation energies were 0.5 eV off for Schottky and Frenkel pairs, nearly all in halides, and a like calculation of neutral oxygen vacancies was 0.8 eV off; those tests had no larger supercell."}, "notes": ["Charges from +3 to −1 were calculated, in a supercell of 48 atoms whose images lie 10.4 Å apart. There, at one mean-value k-point, away from Γ, VASP relaxed 29 defect structures with PBEsol, and then, with r²SCAN, the best at each charge that the defect held. A relaxation stops, often at its first step in the second functional, once it is predicted to gain under 4 meV more in the first or 8 meV in the second, and that gain is counted. One that runs out of steps may have up to 50 meV left. The size correction (after Kumagai and Oba) uses a static permittivity of 11.8 to 12.3 by axis.", "The remaining notes are on the crystal's structure and ground state.", "The gap in r²SCAN is typically 20 to 30% too narrow, by our tests."], "caution": "Some of these results are doubtful; see the notes after them.", "structure": {"cell": {"a": 5.694, "c": 10.482}, "sites": [["Cd", "4a", 0, 0, 0], ["Si", "4b", 0, 0, 0.5], ["P", "8d", 0.2962, 0.25, 0.125]], "relaxed_in": "r²SCAN", "starting_structure": "a calculated one from the Open Quantum Materials Database"}, "values": {"host_band_gap_eV": 2.01, "stable_charges": [1, 0, -1], "transition_levels": [{"charges": "+1/0", "above_valence_band_eV": 0.2, "below_conduction_band_eV": 1.81}, {"charges": "0/-1", "above_valence_band_eV": 0.82, "below_conduction_band_eV": 1.19}], "formation_energy_with_fermi_level_at_valence_band_top_eV": {"+3": 1.93, "+2": 1.42, "+1": 1.12, "0": 1.32, "-1": 2.14}, "formation_energy_with_fermi_level_in_mid_gap_eV": 1.13, "growth_for_these_energies": {"favours_the_defect": "most", "chemical_potentials_from_elements_at_0_K_eV": {"Si": 0.0, "P": -0.58}, "in_equilibrium_with": ["elemental Cd", "elemental Si"]}, "opposite_growth": {"chemical_potentials_from_elements_at_0_K_eV": {"Si": -0.55, "P": -0.05}, "in_equilibrium_with": ["solid CdP₂ from the Materials Project", "solid CdP₄ from the Materials Project"], "adds_to_formation_energy_eV": 1.08}, "unpaired_electrons": {"+1": 0, "0": 1, "-1": 0}, "capture_of_a_carrier": {"charge_before": 0, "captures": "electron", "zero_phonon_line_eV": 1.19, "relaxation_energy_eV": 0.17, "mean_phonon_energy_meV": 35, "huang_rhys_factor": 4.9, "classical_barrier_to_nonradiative_capture_eV": 1.54, "emission_peak_if_radiative_eV": 1.02, "emission_width_at_300_K_eV": 0.24}}, "ground_state": {"method": "r²SCAN", "program": "our DFT code", "energy_above_hull_meV_per_atom": 0, "magnetic_order": "none"}, "notes_on_the_results": {"notes": ["Aligned by the mean electrostatic potential, HSE06's valence-band top lies 0.30 eV below r²SCAN's, and its conduction-band bottom 0.10 eV above r²SCAN's, whose gap is 1.61 eV with the supercell's settings. Unless it is said below, a deep level stays put while those edges move, so its depth changes by that edge's shift.", "With r²SCAN, VASP also relaxed the states that are stable or nearly so in a larger supercell, of 96 atoms whose images lie 13.2 Å apart, and corrected them likewise. That changed their energies by +0.09 eV at +1, −0.01 eV at 0, +0.01 eV at 0 with the hole trapped and −0.03 eV at −1. The results include those changes, while the structures, the relaxation that follows a capture and any other state's energy are the first cell's. Counting from the valence-band top, the first cell alone gave (+1/0) at 0.30 eV; (0/−1) at 0.84 eV.", "At a charge of −1, it has 2 Si at 2.28 Å and 2 Cd at 2.52 Å, where P had 2 Si at 2.26 Å and 2 Cd at 2.57 Å. At a charge of 0, with one unpaired electron and 37% of the atoms' spin on one Si, it has 2 Si at 2.31 Å and 2 Cd at 2.59 Å, where P had 2 Si at 2.26 Å and 2 Cd at 2.57 Å. At a charge of +1, it has 2 Si at 2.30 to 2.36 Å, 1 P at 2.40 Å and 1 Cd at 2.56 Å, where P had 2 Si at 2.26 Å and 2 Cd at 2.57 Å (of which 1 Cd is now 3.16 Å away), and lies 0.6 Å off the site, and one P atom has moved 0.8 Å towards the defect's site.", "At a charge of 0 the defect can capture an electron from the conduction-band bottom, which frees 1.19 eV. The atoms then move, by 1.5 amu^½ Å in mass-weighted distance, and give 0.17 eV to phonons, so the emission peaks at 1.02 eV. Of that relaxation, 0.05 eV is the correction for the cell's size, mostly for the ions' polarisation beyond it. The motion and its forces are only those within the cell. By the forces that set off that motion, the phonons' mean energy is 35 meV, and so the Huang–Rhys factor is 4.9. That makes the band 0.18 eV wide at half its height in the cold, and 0.24 eV at 300 K. The two states' parabolas cross 1.5 eV up, which is the classical barrier to capture without light. Any error in HSE06's gap passes into these energies. Stiff modes rule the phonons' mean energy, so the Huang–Rhys factor is a lower bound. In our tests in GaN, this method's emission peaks were 0.15 to 0.9 eV too low.", "At a charge of +3 and +2, where it isn't stable, the last carriers may be the band's own, which only so small a cell holds near the defect. The level (+1/0) lies inside r²SCAN's own valence band, and would leave the gap if it moved with that edge to HSE06's. Only the nearest neighbours are listed, so longer bonds may be left out."]}, "run_times": {"this_property": ["Our DFT code, r²SCAN single point (8 atoms, 75 k-points): 7 s on 4 vCPUs (AMD EPYC).", "Our DFT code, HSE06 single point with band energies (8 atoms, 75 k-points, bands at 3 k-points): 36 s on 16 vCPUs (AMD EPYC).", "Our DFT code, r²SCAN single point with band energies (8 atoms, 5×5×5 k-mesh, bands at 4 k-points): 8 s on 4 vCPUs (AMD EPYC).", "Our DFT code, r²SCAN DFPT Γ-point phonons, permittivity and Born charges with their ground state (8 atoms, 5×5×5 k-mesh, further k-points of its own for the field's response): 20 s on 16 vCPUs (AMD EPYC).", "pydefect, finite-size charge corrections, 40 runs: 2 to 3 s each on 4 vCPUs (Intel Xeon), summing to 87 s.", "Its runs, timed or not, include those on the perfect crystal, and any on an element, but not those behind its hull of competing phases."]}}